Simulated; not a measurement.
{"formula": "AcTeCl", "space_group": "Pnma", "property": "spin–orbit splittings at the band edges", "method": {"name": "r²SCAN with spin–orbit coupling", "program": "dft", "known_error": "In our tests on 11 semiconductors with no atom heavier than tellurium, r²SCAN's split-off energies were typically 5% under the measured ones (in Carrier and Wei, arXiv:cond-mat/0403409), while its gaps are usually too narrow, and its spin splittings have had only one test against measurement (Sakano et al., arXiv:1205.3005)."}, "notes": ["The bands, and so the gap, were made self-consistent with spin–orbit coupling, with no atom moved.", "The crystal has an inversion, which with time reversal keeps every level twofold, so no band's spins are split.", "The remaining notes are on the crystal's structure and ground state.", "The gap in r²SCAN+rVV10 is typically 20 to 30% too narrow, by our tests.", "With spin–orbit coupling a gap in r²SCAN+rVV10 is usually too narrow, so it needn't be nearer the real one than the gap without."], "caution": "Some of these results are doubtful; see the notes after them.", "values": {"r²SCAN_gap_without_the_coupling_eV": 1.63, "r²SCAN_gap_with_the_coupling_eV": 1.43, "valence_top_at": "Γ", "conduction_bottom_at": "Γ", "valence_spin_splitting_meV": 0, "valence_spin_splitting_coefficient_α_eV_Å": 0, "conduction_spin_splitting_meV": 0, "conduction_spin_splitting_coefficient_α_eV_Å": 0}, "structure": {"cell": {"a": 8.169, "b": 4.676, "c": 9.643}, "sites": [["Ac", "4c", 0.2399, 0.25, 0.1294], ["Te", "4c", 0.4614, 0.25, 0.8285], ["Cl", "4c", 0.366, 0.25, 0.4401]], "relaxed_in": "r²SCAN+rVV10", "starting_structure": "a guess, made by putting other elements into another crystal's structure, and relaxing or resizing it with learned potentials"}, "ground_state": {"method": "r²SCAN+rVV10", "program": "dft", "energy_above_hull_meV_per_atom": 0, "magnetic_order": "none"}, "notes_on_the_results": {"notes": ["Without the coupling, the valence edge at Γ has three levels within 289 meV. With it, the second pair of levels there lies 131 meV lower than the first, and the third 713 meV lower. The closest fit to one threefold level has a split-off energy of 615 meV. That doesn't count as a value, since without the coupling another level lies only 281 meV beyond them, and may be among those pairs.", "Without the coupling, the conduction edge isn't a threefold level that lies clear of the other bands, so it gets no split-off energy."]}, "run_times": {"this_property": ["r²SCAN single point, 2 runs (12 atoms): 23 s (45 k-points) and 46 s (108 k-points) on 4 vCPUs (Intel Xeon).", "r²SCAN single point with band energies (12 atoms, 45 k-points, bands at 54 k-points): 20 s on 16 vCPUs (Intel Xeon).", "r²SCAN single point with band energies (12 atoms, 45 k-points, bands at 4 k-points): 36 s on 4 vCPUs (Intel Xeon).", "r²SCAN+SOC single point with band energies (12 atoms, 45 k-points, with a search for the band edges over many further k-points): 9.1 min on 16 vCPUs (Intel Xeon).", "Together these used 2.6 vCPU-hours."]}}